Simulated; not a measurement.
{"formula": "BaAgB3S6", "space_group": "Cc", "property": "relaxed structure and formation energy", "method": {"name": "r²SCAN", "program": "dft", "known_error": "On compounds other than oxides and halides in our tests, it missed measured formation enthalpies by 0.06 eV per atom and volumes by 1.6% on average. Its competing phases and elements may have used any of our builds. Put on one zero, their energies agreed within 0.13 meV per atom in nine of ten, but about one magnetic run in fifty ended in another state."}, "notes": ["A learned potential took the relaxation's first steps, and DFT finished it. No distortion of lower symmetry was looked for, except any that an order of spins or orbitals brings, so the crystal may be unstable against one.", "The hull is built from a list of measured and predicted phases of these elements, in the same method. Most of those were relaxed by a learned potential and then loosely by DFT, which in a few left the potential's cell as it was.", "In our tests the cohesive energies of 22 transition metals missed by 0.4 eV per atom on average, and a compound carries its elements' errors in proportion.", "A label such as B1 counts that element's sites, in the structure's order.", "Our list of phases has no other structure of this formula, so none was compared.", "r²SCAN puts Cu's and Ag's filled d levels too high, so such a compound's gap is typically 0.6 to 1.1 eV too narrow, and can close."], "values": {"formation_energy_eV_per_atom": -0.876, "energy_above_hull_meV_per_atom": 0, "cohesive_energy_eV_per_atom": 4.62, "band_gap_eV": 2.59, "gap_is_direct": false, "least_direct_gap_eV": 2.7, "density_g_per_cm3": 3.11, "volume_Å3_per_atom": 22.8, "magnetic_order": "none", "dimensions_of_bonding": 3, "is_polar": true, "nearest_neighbours_Å": {"B–S": 1.78, "Ag–S": 2.53, "Ba–S": 3.18}, "neighbours": {"Ag": "4 S at 2.53 to 2.71 Å [AgS₄ tetrahedron, angles 100 to 120°]", "Ba": "9 S at 3.18 to 3.62 Å", "B1, B2 and B3": "3 S at 1.78 to 1.83 Å", "S1 and S5": "1 B at 1.78 to 1.79 Å, 1 Ag at 2.53 to 2.54 Å (B–S–Ag 111 to 118°) and 2 Ba at 3.18 to 3.29 Å", "S2": "1 B at 1.78 Å, 2 Ag at 2.57 and 2.71 Å and 1 Ba at 3.18 Å", "S3": "2 B at 1.83 Å (114° apart) and 2 Ba at 3.37 and 3.62 Å", "S4 and S6": "2 B at 1.82 Å (113 to 114° apart) and 1 Ba at 3.47 to 3.57 Å"}, "shortest_distances_of_other_pairs_Å": {"Ba–B": 3.45}, "lowest_mixture_of_other_formulas": [{"formula": "BaB2S4", "space_group": "Cc", "share_of_atoms": 0.636, "formation_energy_eV_per_atom": -1.154, "structure_is_from": "the Materials Project"}, {"formula": "AgBS2", "space_group": "R3c", "share_of_atoms": 0.364, "formation_energy_eV_per_atom": -0.371, "structure_is_by_analogy": true}], "energy_above_that_mixture_meV_per_atom": -6}, "structure": {"cell": {"a": 15.335, "b": 8.971, "c": 8.278, "beta": 118.25}, "sites": [["Ag", "4a", 0, 0.1153, 0], ["Ba", "4a", 0.1608, 0.372, 0.4633], ["B", "4a", 0.2026, 0.0449, 0.8953], ["B", "4a", 0.3294, 0.3174, 0.9184], ["B", "4a", 0.4194, 0.0085, 0.9891], ["S", "4a", 0.0244, 0.3953, 0.0317], ["S", "4a", 0.089, 0.0365, 0.3587], ["S", "4a", 0.2093, 0.2479, 0.8814], ["S", "4a", 0.3029, 0.0832, 0.4341], ["S", "4a", 0.3263, 0.4912, 0.3588], ["S", "4a", 0.4422, 0.2083, 0.9982]], "relaxed_in": "r²SCAN", "before_relaxation": {"source": "a guess, made by putting other elements into another crystal's structure, and relaxing or resizing it with learned potentials", "space_group": "Cc", "cell": {"a": 15.293, "b": 8.952, "c": 8.423, "beta": 118.49}, "sites": [["Ag", "4a", 0, 0.1112, 0], ["Ba", "4a", 0.1594, 0.3742, 0.4584], ["B", "4a", 0.1997, 0.0422, 0.8895], ["B", "4a", 0.3268, 0.3151, 0.9091], ["B", "4a", 0.4174, 0.0043, 0.9784], ["S", "4a", 0.0238, 0.3915, 0.027], ["S", "4a", 0.0859, 0.0388, 0.3544], ["S", "4a", 0.2073, 0.2456, 0.8773], ["S", "4a", 0.3001, 0.0862, 0.4263], ["S", "4a", 0.324, 0.4924, 0.3539], ["S", "4a", 0.439, 0.2044, 0.9804]]}}, "notes_on_the_results": {"notes": ["Through its 4 S, Ag shares an edge with 1 Ba, and corners with 2 Ag (Ag–S–Ag 122°), 4 Ba and 4 B. Through its 9 S, Ba shares faces with 2 Ba, edges with 1 Ag and 4 B, and corners with 4 Ag and 5 B. Through its 3 S, B1 shares an edge with 1 Ba, and corners with 2 Ag, 2 Ba and 2 B (B–S–B 114°). Through its 3 S, B2 shares edges with 2 Ba, and corners with 1 Ag, 1 Ba and 2 B (B–S–B 113 to 114°). Through its 3 S, B3 shares an edge with 1 Ba, and corners with 1 Ag, 2 Ba and 2 B (B–S–B 113 to 114°).", "The formation energy is relative to fcc Ag, bcc Ba, α-rhombohedral B and orthorhombic S₈.", "The relaxed crystal is itself among the listed phases, one built by analogy with a form of LiBaB₃S₆.", "No moments survive from a start with parallel spins.", "The band gap is indirect, from a point near k = (0, 0.63, 0) to a point near k = (0.58, 0.32, −0.26). The least direct gap lies at a point near k = (0.83, 0.33, −0.13). Here k is in the reciprocal axes of the conventional cell."]}, "run_times": {"relaxation_and_ground_state": ["The learned potential PET-MAD, first guess at the structure, which DFT may not use (22 atoms): 15 s on 4 vCPUs (AMD EPYC).", "r²SCAN single point, 2 runs (22 atoms): 13 s (24 k-points, spin-polarised) and 16 s (96 k-points) on 16 vCPUs (AMD EPYC).", "r²SCAN relaxation (22 atoms, 24 k-points, 6 steps): 15 s on 16 vCPUs (AMD EPYC).", "r²SCAN single point with band energies, 2 runs (22 atoms, 24 k-points): 19 s (bands at 38 k-points) and 24 s (bands at 66 k-points) on 16 vCPUs (AMD EPYC).", "Together these used 24 vCPU-minutes."]}}